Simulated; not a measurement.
{"formula": "YWB4", "space_group": "Pbam", "property": "point defect", "of": {"defect": "W vacancy"}, "method": {"name": "r²SCAN supercell at one k-point, searched from several starting structures in PBEsol, corrected for its size, and set against HSE06's band edges", "program": "VASP 6.6.1, with our DFT code for the band edges and the permittivity, and pydefect 0.10.1 for the correction", "known_error": "This sort of defect wasn't checked systematically, but donors' levels deeper than 0.1 eV were 0.4 eV from measured ones on average, and anion vacancies' 0.6 eV; formation energies were 0.5 eV off for Schottky and Frenkel pairs, nearly all in halides, and a like calculation of neutral oxygen vacancies was 0.8 eV off."}, "notes": ["Charges from +2 to −4 were calculated, in a supercell of 96 atoms whose images lie 9.4 Å apart. There, at one mean-value k-point, away from Γ, VASP relaxed 17 defect structures with PBEsol, and then, with r²SCAN, the best at each charge that the defect held. A relaxation stops, often at its first step in the second functional, once it is predicted to gain under 4 meV more in the first or 8 meV in the second, and that gain is counted. One that runs out of steps may have up to 50 meV left. The size correction (after Kumagai and Oba) uses a static permittivity of 28 to 33 by axis, from our DFT code's perturbation theory with r²SCAN. That functional gives this crystal a direct gap of only 0.43 eV, so the permittivity is a rough one, from a coarse k-mesh that avoids the points of high symmetry.", "The remaining notes are on the crystal's structure and ground state.", "In an intermetallic compound, boride, carbide or silicide of a transition metal, the gap in r²SCAN can be too wide as well as too narrow."], "caution": "Some of these results are doubtful; see the notes after them.", "structure": {"cell": {"a": 6.03, "b": 11.653, "c": 3.62}, "sites": [["Y", "4g", 0.1272, 0.1494, 0], ["W", "4g", 0.1297, 0.4161, 0], ["B", "4h", 0.024, 0.693, 0.5], ["B", "4h", 0.1136, 0.5472, 0.5], ["B", "4h", 0.1341, 0.9681, 0.5], ["B", "4h", 0.214, 0.8139, 0.5]], "relaxed_in": "r²SCAN", "starting_structure": "a calculated one from the Materials Project"}, "values": {"host_band_gap_eV": 0.42, "stable_charges": [0, -1, -2], "further_charges_may_be_stable": true, "transition_levels": [{"charges": "0/-1", "above_valence_band_eV": null, "below_conduction_band_eV": null}, {"charges": "-1/-2", "above_valence_band_eV": 0.1, "below_conduction_band_eV": 0.33}], "formation_energy_with_fermi_level_at_valence_band_top_eV": {"0": null, "-1": 3.75, "-2": 3.85, "-3": 4.64, "-4": 5.67}, "formation_energy_with_fermi_level_in_mid_gap_eV": 3.43, "growth_for_these_energies": {"favours_the_defect": "most", "chemical_potentials_from_elements_at_0_K_eV": {"W": -0.52}, "in_equilibrium_with": ["solid YB₄ from the Materials Project"]}, "opposite_growth": {"chemical_potentials_from_elements_at_0_K_eV": {"W": 0.0}, "in_equilibrium_with": ["elemental W"], "adds_to_formation_energy_eV": 0.52}, "unpaired_electrons": {"-1": 1, "-2": 0}}, "ground_state": {"method": "r²SCAN", "program": "our DFT code", "energy_above_hull_meV_per_atom": 0, "magnetic_order": "none"}, "notes_on_the_results": {"notes": ["Aligned by the mean electrostatic potential, HSE06's valence-band top lies 0.19 eV below r²SCAN's, and its conduction-band bottom 0.06 eV below r²SCAN's, whose gap is 0.30 eV with the supercell's settings. These values leave out spin–orbit coupling, which hardly changes the ground state's gap. Unless it is said below, a deep level stays put while those edges move, so its depth changes by that edge's shift.", "The level (0/−1) isn't given: a further hole may well be held like the one before it, but this method can't show how deeply. It isn't known whether the defect can turn positive. At a charge of −1 the hole has a wide orbital made of the band's own states, so that hole's energy is counted from the valence-band top, and moves with it from r²SCAN to HSE06.", "At a charge of −1, with one unpaired electron and 37% of the atoms' spin on three W, its 10 nearest B (at first 2.36 to 2.40 Å away) move by under 0.05 Å on average, and its nearest W (at first 2.50 Å away) moves about 0.1 Å inwards. At a charge of −2, its 10 nearest B (at first 2.36 to 2.40 Å away) move by under 0.05 Å on average, and its nearest W (at first 2.50 Å away) moves about 0.1 Å inwards.", "These further numbers aren't settled. By r²SCAN's own states, at +2, 0, −1, −2, −3 and −4, (0/−1) lies 0.06 eV inside the valence band. A carrier in a wide orbital is counted from its band edge there, and moves with it from r²SCAN to HSE06. The energy of so spread a hole depends on the cell. At its one k-point, the perfect crystal's highest filled level lies 0.32 eV below the valence-band top.", "These numbers aren't settled, and are only for information. With the Fermi level at the valence-band top, the formation energy came out at 3.75 eV or less at a charge of 0. A bound isn't a run's energy, but that of the next charge with a weakly bound carrier added.", "At a charge of −3 and −4, where it isn't stable, the last carriers may be the band's own, which only so small a cell holds near the defect. The size correction reaches 1.7 eV, so the energy at a charge of −4 is less sure."]}, "run_times": {"this_property": ["Our DFT code, r²SCAN single point (24 atoms, 32 k-points): 9 s on 4 vCPUs (AMD EPYC).", "Our DFT code, HSE06 single point with band energies, 3 runs (24 atoms, 64 k-points): from 3.4 min (bands at 6 k-points) to 3.6 min (bands at 8 k-points) on 16 vCPUs (AMD EPYC), summing to 10 min.", "Our DFT code, r²SCAN single point with band energies (24 atoms, 72 k-points, bands at 4 k-points): 16 s on 4 vCPUs (AMD EPYC).", "Our DFT code, r²SCAN DFPT permittivity and Born charges with their ground state (24 atoms, 30 k-points): 2.6 min on 16 vCPUs (AMD EPYC).", "Our DFT code, r²SCAN DFPT Γ-point phonons with their ground state (24 atoms, 30 k-points): 17 min on 16 vCPUs (AMD EPYC).", "pydefect, finite-size charge corrections, 20 runs: 2 to 4 s each on 4 vCPUs, summing to 60 s.", "Its runs, timed or not, include those on the perfect crystal, and any on an element, but not those behind its hull of competing phases."]}}